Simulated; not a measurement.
{"formula": "Ca3Ni4Ga4", "space_group": "I-43m", "property": "surface energy and work function", "of": {"face": "(1 0 0)", "terminations": ["3 Ca, with 2 Ni at 0.90 Å beneath it as cut", "2 Ni, with 2 Ga at 0.53 Å beneath it as cut"]}, "method": {"name": "r²SCAN on a slab", "program": "dft", "known_error": "In our r²SCAN tests, work functions were 0.2 eV too low on average and up to 0.7 (37 faces of 16 crystals), and five elements' mean surface energies within 21% of measurement; compounds' are untested."}, "notes": ["The slab has no spin, so any moment that Ni would take up at the face is left out.", "The surface stress is rough: in our test on one face of a metal, it went from 0.8 to 1.9 N/m with the mesh and the thickness.", "The slab's two sides differ, so its energy and stress are their means, and any pair of numbers is in the order of the terminations.", "The slab is bare and stoichiometric. A learned potential (PET-OMat) chose its cut and starting positions, from which r²SCAN relaxed it, with its middle held. A reconstruction may have been missed, and no other thickness was tried."], "structure": {"cell": {"a": 7.327}, "sites": [["Ca", "6b", 0, 0.5, 0.5], ["Ni", "8c", 0.1227, 0.1227, 0.1227], ["Ga", "8c", 0.3054, 0.3054, 0.3054]], "relaxed_in": "r²SCAN", "starting_structure": "a calculated one from the Materials Project", "slab": {"atoms": 33, "thickness_A": 11.0, "surface_cell": {"a": 7.33, "b": 7.33, "gamma": 90.0}}}, "values": {"mean_surface_energy_J_per_m2": 1.42, "work_function_eV": [2.96, 4.35], "mean_tensile_surface_stress_averaged_over_directions_N_per_m": 0.3, "outer_atoms_move_out_from_slab_middle_A": [{"Ca": -0.08}, {"Ni": -0.38}]}, "ground_state": {"method": "r²SCAN", "program": "dft", "energy_above_hull_meV_per_atom": 0, "magnetic_order": "none"}, "notes_on_the_results": {"notes": ["The cut breaks 22.4 Ca–Ga (3.01 to 3.47 Å), 11.2 Ca–Ni (3.04 Å), 7.5 Ni–Ga (2.44 Å), 7.5 Ni–Ni (2.54 Å) and 3.7 Ca–Ca (3.66 Å) bonds per nm², for the two new faces together.", "Another cut of this face gives 1.39 J/m², as the mean of its two sides."]}, "run_times": {"this_property": ["The learned potential PET-OMat, first guess at the structure, which DFT may not use (11 atoms): 6 s on 4 vCPUs (AMD EPYC).", "The learned potential PET-OMat, screening and relaxations of candidate slabs, 3 runs (at most 112 atoms): from 53 s (1 face) to 3.3 min (8 faces) on 16 vCPUs, summing to 5.4 min.", "r²SCAN relaxation in a fixed cell (22 atoms, 36 k-points, cell with vacuum, 10 steps): 2.9 min on 4 vCPUs (Intel Xeon 6975P-C).", "r²SCAN relaxation in a fixed cell, 2 runs (44 atoms, 24 k-points, cell with vacuum): 1.8 min (4 steps) and 2.4 min (5 steps) on 16 vCPUs.", "r²SCAN single point, 5 runs: from 93 s (22 atoms, 81 k-points, cell with vacuum) to 15 min (44 atoms, 54 k-points, cell with vacuum) on 4 vCPUs, summing to 32 min.", "r²SCAN single point (22 atoms, 576 k-points): 2.1 min on 16 vCPUs (AMD EPYC).", "r²SCAN relaxation in a fixed cell, 3 runs (cell with vacuum): from 40 s (33 atoms, 25 k-points, 4 steps) to 3.8 min (66 atoms, 15 k-points, 5 steps) on 16 vCPUs (AMD EPYC), summing to 5.4 min.", "r²SCAN single point, 3 runs (cell with vacuum): from 52 s (22 atoms, 81 k-points) to 8.3 min (66 atoms, 32 k-points) on 16 vCPUs, summing to 10 min.", "r²SCAN single point (11 atoms, 1,152 k-points): 2.1 min on 4 vCPUs (AMD EPYC).", "Together these used 9.7 vCPU-hours.", "These runs were for 6 cuts of its faces together."]}}